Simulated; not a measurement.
{"formula": "CuNbO3F", "space_group": "P-1", "property": "orbital make-up of the electronic states", "method": {"name": "r²SCAN, with Löwdin's projections of the states", "program": "our DFT code", "known_error": "In our tests on 61 crystals, our DFT code and VASP agreed within 0.05 eV on a centre and 1 point on a share nine times in ten, but another choice of orbitals often changes a share by 10 to 60% of itself, and typically moves a centre by 0.1 eV, or by 0.3 for an early metal's d and 0.7 for a metal's p."}, "notes": ["Our DFT code projects the states on free atoms' orbitals, made orthogonal by Löwdin's method, and our own script averages over energy, so counts and shares are approximate.", "A shell's centre is the mean energy of the middle 80% of its filled states, over all its element's atoms, and its marks are the means around their 10% and 90% points. Its count includes its share of the bonds, so a formally empty shell has one too.", "What a shell has below the lowest energy that is counted, as in the 2s bands of N, O and F, is left out, so its count can be short.", "Energies are from the valence-band top, and states are counted down to −12 eV. A shell may have gaps between its marks, so its centre is a mean and needn't be a level. Weight in a distant band can pull a mark far out, and the centre too.", "The shares of the highest filled and the lowest empty state are means over any states that are degenerate with them. Those within 0.3 eV can differ, since a flatter band nearby can outweigh that state.", "The rest of the states lies in shells that aren't named, such as most elements' outer s, or in no orbital, as between the atoms. Most metals' empty p shells aren't projected on, so their neighbours' counts and shares take in part of that weight.", "The remaining notes are on the crystal's structure and ground state.", "r²SCAN can choose the wrong magnetic order, or give one to a crystal that really has none."], "caution": "The crystal's structure or ground state is in some doubt; see the notes after the results.", "structure": {"cell": {"a": 3.779, "b": 6.622, "c": 6.593, "alpha": 66.78, "beta": 86.76, "gamma": 81.32}, "sites": [["Cu", "2i", 0.2133, 0.3551, 0.1914], ["Nb", "2i", 0.235, 0.164, 0.7798], ["O", "2i", 0.1759, 0.3954, 0.8879], ["O", "2i", 0.2212, 0.3078, 0.4893], ["O", "2i", 0.2517, 0.9179, 0.1457], ["F", "2i", 0.3332, 0.85, 0.7587]], "relaxed_in": "r²SCAN", "starting_structure": "a measured one from the Crystallography Open Database"}, "values": {"filled_shells": {"Cu 3d": {"electrons_per_atom": 9.2, "centre_eV": -1.79, "lower_mark_eV": -4.5, "upper_mark_eV": -0.4}, "Nb 4d": {"electrons_per_atom": 2.5, "centre_eV": -4.16, "lower_mark_eV": -5.8, "upper_mark_eV": -1.5}, "O 2p": {"electrons_per_atom": 4.9, "centre_eV": -3.03, "lower_mark_eV": -5.4, "upper_mark_eV": -0.9}, "F 2p": {"electrons_per_atom": 5.6, "centre_eV": -4.03, "lower_mark_eV": -5.7, "upper_mark_eV": -1.9}}, "shares_within_0.3_eV_of_the_valence_band_top_percent": {"Cu 3d": 48, "O 2p": 41, "F 2p": 5, "Nb 4d": 3, "the rest": 4}, "shares_within_0.3_eV_of_the_conduction_band_bottom_percent": {"Cu 3d": 62, "O 2p": 19, "Nb 4d": 8, "F 2p": 5, "the rest": 6}, "shares_of_the_highest_filled_state_percent": {"O 2p": 51, "Cu 3d": 38, "F 2p": 6, "Nb 4d": 2, "the rest": 3}, "shares_of_the_lowest_empty_state_percent": {"Cu 3d": 66, "O 2p": 14, "Nb 4d": 8, "F 2p": 4, "the rest": 9}}, "ground_state": {"method": "r²SCAN", "program": "our DFT code", "energy_above_hull_meV_per_atom": 27, "magnetic_order": "antiferromagnetic"}, "notes_on_the_results": {"notes": ["The remaining notes are on the crystal's structure and ground state.", "Without a U, the gap in r²SCAN of a compound with moments on an open d shell can be several times too narrow."]}, "run_times": {"this_property": ["Our DFT code, r²SCAN single point with density of states (24 atoms, 84 k-points, 600-point k-mesh for the density of states, spin-polarised): 3.1 min on 16 vCPUs (Intel Xeon)."]}}